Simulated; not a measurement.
{"formula": "RbH2PO4", "space_group": "I-42d", "property": "cell", "units": {"volume": "Å³ per atom", "a": "Å", "c": "Å"}, "notes": ["A calculated cell leaves out zero-point and thermal expansion, unless its method names them.", "The starting structure is a calculated one from the Materials Project, with 16 atoms in the primitive cell.", "In the real crystal, the H of each of the shortest hydrogen bonds lies in one of two places at random. Here it lies midway between them.", "A method without structure_from relaxed the crystal itself. Its time sums all of its runs on this crystal, with any search of magnetic orders. A method with structure_from starts from that ground state, whose runs its time leaves out, and so does one with relaxed_again_from, which then relaxes the crystal by its own method. Runs on elements and free atoms, which many crystals share, are mostly left out too. Machines differ, so like runs' times can differ severalfold. K-points are counted before symmetry."], "calculated": {"the local density approximation": [{"method": "LDA", "program": "our DFT code", "values": {"volume": 12.19, "a": 7.439, "c": 7.048}, "vCPU_hours": 0.091, "longest_run": "Our DFT code, LDA relaxation (16 atoms, 45 k-points, 8 steps): 29 s on 4 vCPUs (Intel Xeon)"}], "GGAs": [{"method": "AM05", "program": "VASP 6.6.1", "values": {"volume": 13.53, "a": 7.692, "c": 7.318}}, {"method": "BLYP", "program": "our DFT code", "values": {"volume": 14.22, "a": 7.796, "c": 7.486}, "vCPU_hours": 0.099, "longest_run": "Our DFT code, BLYP relaxation (16 atoms, 45 k-points, 9 steps): 39 s on 4 vCPUs (Intel Xeon)"}, {"method": "PBE", "program": "our DFT code", "values": {"volume": 13.75, "a": 7.717, "c": 7.388}, "vCPU_hours": 0.08, "longest_run": "Our DFT code, PBE relaxation (16 atoms, 45 k-points, 7 steps): 26 s on 4 vCPUs (Intel Xeon)"}, {"method": "PBEsol", "program": "our DFT code", "values": {"volume": 13.03, "a": 7.601, "c": 7.22}, "vCPU_hours": 0.076, "longest_run": "Our DFT code, PBEsol relaxation (16 atoms, 45 k-points, 5 steps): 19 s on 4 vCPUs (Intel Xeon)"}, {"method": "revPBE", "program": "our DFT code", "values": {"volume": 14.61, "a": 7.872, "c": 7.542}, "vCPU_hours": 0.11, "longest_run": "Our DFT code, revPBE relaxation (16 atoms, 45 k-points, 10 steps): 42 s on 4 vCPUs (Intel Xeon)"}, {"method": "RPBE", "program": "our DFT code", "values": {"volume": 14.75, "a": 7.889, "c": 7.583}, "vCPU_hours": 0.11, "longest_run": "Our DFT code, RPBE relaxation (16 atoms, 45 k-points, 10 steps): 42 s on 4 vCPUs (Intel Xeon)"}], "GGAs with dispersion forces": [{"method": "BEEF-vdW", "program": "VASP 6.6.1", "values": {"volume": 13.81, "a": 7.686, "c": 7.479}}, {"method": "optB86b-vdW", "program": "VASP 6.6.1", "values": {"volume": 12.9, "a": 7.55, "c": 7.241}}, {"method": "optB88-vdW", "program": "VASP 6.6.1", "values": {"volume": 12.9, "a": 7.547, "c": 7.25}}, {"method": "PBE+D3", "program": "our DFT code", "values": {"volume": 13.08, "a": 7.579, "c": 7.289}, "vCPU_hours": 0.074, "longest_run": "Our DFT code, PBE+D3 relaxation (16 atoms, 45 k-points, 6 steps): 22 s on 4 vCPUs (Intel Xeon)"}, {"method": "rev-vdW-DF2", "program": "VASP 6.6.1", "values": {"volume": 12.98, "a": 7.565, "c": 7.255}}, {"method": "revPBE+D3", "program": "our DFT code", "values": {"volume": 13.22, "a": 7.58, "c": 7.362}, "vCPU_hours": 0.083, "longest_run": "Our DFT code, revPBE+D3 relaxation (16 atoms, 45 k-points, 7 steps): 28 s on 4 vCPUs (Intel Xeon)"}, {"method": "rVV10", "program": "VASP 6.6.1", "values": {"volume": 13.0, "a": 7.569, "c": 7.262}}, {"method": "vdW-DF-cx", "program": "VASP 6.6.1", "values": {"volume": 13.02, "a": 7.58, "c": 7.253}}, {"method": "vdW-DF2", "program": "VASP 6.6.1", "values": {"volume": 13.56, "a": 7.662, "c": 7.39}}, {"method": "vdW-DF3-opt2", "program": "VASP 6.6.1", "values": {"volume": 12.81, "a": 7.537, "c": 7.219}}], "meta-GGAs": [{"method": "LAK", "program": "VASP 6.6.1", "values": {"volume": 12.73, "a": 7.505, "c": 7.233}}, {"method": "MS2", "program": "VASP 6.6.1", "values": {"volume": 13.05, "a": 7.585, "c": 7.257}}, {"method": "revTPSS", "program": "VASP 6.6.1", "values": {"volume": 13.52, "a": 7.685, "c": 7.324}}, {"method": "r²SCAN", "program": "our DFT code", "values": {"volume": 13.0, "a": 7.566, "c": 7.267}, "vCPU_hours": 0.11, "longest_run": "Our DFT code, r²SCAN relaxation (16 atoms, 45 k-points, 5 steps): 31 s on 4 vCPUs (Intel Xeon)"}, {"method": "r²SCAN", "program": "VASP 6.6.1", "values": {"volume": 13.01, "a": 7.568, "c": 7.267}}, {"method": "r²SCAN+D3", "program": "our DFT code", "values": {"volume": 12.73, "a": 7.513, "c": 7.217}, "vCPU_hours": 0.1, "longest_run": "Our DFT code, r²SCAN+D3 relaxation (16 atoms, 45 k-points, 6 steps): 29 s on 4 vCPUs (Intel Xeon)"}, {"method": "r²SCAN+D4", "program": "our DFT code", "values": {"volume": 12.8, "a": 7.527, "c": 7.229}, "vCPU_hours": 0.11, "longest_run": "Our DFT code, r²SCAN+D4 relaxation (16 atoms, 45 k-points, 6 steps): 30 s on 4 vCPUs (Intel Xeon)"}, {"method": "r²SCAN+rVV10", "program": "our DFT code", "values": {"volume": 12.65, "a": 7.5, "c": 7.198}, "vCPU_hours": 0.19, "longest_run": "Our DFT code, r²SCAN+rVV10 relaxation (16 atoms, 45 k-points, 7 steps): 66 s on 4 vCPUs (Intel Xeon)"}], "hybrid functionals": [{"method": "B3LYP", "program": "our DFT code", "values": {"volume": 13.68, "a": 7.69, "c": 7.403}, "vCPU_hours": 1.0, "longest_run": "Our DFT code, B3LYP relaxation (16 atoms, 3×3×3 k-mesh, 5 steps): 3.2 min on 16 vCPUs (Intel Xeon)"}, {"method": "HSE06", "program": "our DFT code", "values": {"volume": 13.35, "a": 7.632, "c": 7.332}, "vCPU_hours": 0.54, "longest_run": "Our DFT code, HSE06 relaxation (16 atoms, 3×3×3 k-mesh, 5 steps): 83 s on 16 vCPUs (Intel Xeon)"}, {"method": "HSE06+D3", "program": "our DFT code", "values": {"volume": 12.63, "a": 7.487, "c": 7.214}, "vCPU_hours": 0.92, "longest_run": "Our DFT code, HSE06+D3 relaxation (16 atoms, 3×3×3 k-mesh, 5 steps): 2.3 min on 16 vCPUs (AMD EPYC)"}, {"method": "HSEsol", "program": "our DFT code", "values": {"volume": 12.82, "a": 7.546, "c": 7.202}, "vCPU_hours": 0.44, "longest_run": "Our DFT code, HSEsol relaxation (16 atoms, 3×3×3 k-mesh, 6 steps): 52 s on 16 vCPUs (AMD EPYC)"}, {"method": "PBE0", "program": "our DFT code", "values": {"volume": 13.33, "a": 7.63, "c": 7.327}, "vCPU_hours": 1.1, "longest_run": "Our DFT code, PBE0 relaxation (16 atoms, 3×3×3 k-mesh, 5 steps): 3.4 min on 16 vCPUs (Intel Xeon)"}, {"method": "r²SCAN0", "program": "our DFT code", "values": {"volume": 12.84, "a": 7.532, "c": 7.243}, "vCPU_hours": 0.61, "longest_run": "Our DFT code, r²SCAN0 relaxation (16 atoms, 3×3×3 k-mesh, 6 steps): 89 s on 16 vCPUs (AMD EPYC)"}, {"method": "r²SCANh", "program": "our DFT code", "values": {"volume": 12.93, "a": 7.551, "c": 7.258}, "vCPU_hours": 0.33, "longest_run": "Our DFT code, r²SCAN relaxation (16 atoms, 45 k-points, 5 steps): 31 s on 4 vCPUs (Intel Xeon)"}]}, "without_a_value": [{"methods": ["SCAN in VASP"], "why": "Our set-up doesn't run it."}, {"methods": ["OFR2 in VASP"], "why": "Our set-up doesn't run it."}]}